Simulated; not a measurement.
{"material": "amorphous Al₇₇Si₁₃Ca₁₀ oxide", "family": "silicate glasses and oxynitrides", "design": {"base": "Al", "second": "Si", "second_percent": 13, "third": "Ca", "third_percent": 10, "fourth": null, "fourth_percent": 0, "nitrogen": 0}, "nominal_atomic_percent": {"Al": 30.62, "Ca": 3.98, "O": 60.24, "Si": 5.17}, "method": "One cell of this glass, which learned potentials quenched from the melt and DFT then relaxed. One cell's values scatter about the glass's. Springs kept the hot anions from pairing. So fast a quench leaves more disorder than a real glass has, and the composition may really crystallise or unmix. VASP then calculated the cells in r²SCAN+rVV10 at one k-point, without spin. A cell counts as relaxed if no force is over 0.15 eV/Å. A learned potential proposes how the ions follow a strain or a field, and directions in which it slides are pinned. That can leave one cell's modulus a fifth too high. The moduli are Voigt's averages, an upper bound. Neighbours are counted within 1.32 times the cation's usual distance to its three nearest anions, and their means are over the cations. The mean bond length averages each kind of bond's median. The formation energy is from the elements' crystals and molecules, whose runs had their own cutoff and k-meshes, with no correction. The electrons' responses are plain r²SCAN's. The spectrum is of independent electrons on a finer mesh, with the empty bands raised by HSE06's shift. Tauc's line is fitted where α is 30,000 to 200,000 per cm, and no gap is given where it ends well below the cells' lowest transitions. The index is at 633 nm, from ε∞ in a finite field, with that spectrum's dispersion.", "check_against_measurements": {"summary": "Against measurements on dense films and bulk glasses of oxides and oxynitrides, this method's mean error, and its root-mean-square error in a change, were: density 1% low and 5% (45 cases); Young's modulus 18% low and 21% (29 cases); index 1% high and 3% (34 cases); dielectric constant κ 3% low and 37% (76 cases); Tauc gap 13% low and 23% (31 cases, and 1 with no value). Over amorphous materials of all sorts, they were 1% high and 2% for 50 bond lengths, and 1% high and 13% for 53 coordination numbers. No formation energy or thermal conductivity was compared.", "properties": {"density": {"bar": "met", "least_change_taken_as_resolved": "12%"}, "Young's modulus": {"bar": "missed, with an error in a change of 21% (23% among films), against a bar of 11% and 64% for predicting no change", "least_change_taken_as_resolved": "26%"}, "refractive index": {"bar": "missed, with an error in a change of 4.1% among films, against a bar of 3.5% and 19% for predicting no change", "least_change_taken_as_resolved": "7%"}, "dielectric constant κ": {"bar": "missed, with an error in a change of 37% (45% among films), against a bar of 15% and 90% for predicting no change", "least_change_taken_as_resolved": "45%"}, "Tauc gap": {"bar": "missed, with an error in a change of 23%, against a bar of 9% and 39% for predicting no change", "least_change_taken_as_resolved": "26%"}, "mean bond length": {"bar": "missed, with an error in a change of 2.7% among films, against a bar of 2% and 22% for predicting no change", "least_change_taken_as_resolved": "4%"}, "mean coordination number": {"bar": "missed, with an error in a change of 13% (15% among films), against a bar of 10% and 69% for predicting no change", "least_change_taken_as_resolved": "17%"}}}, "atoms_in_the_cell": {"Al": 30, "Ca": 4, "O": 59, "Si": 5}, "density_g_per_cm3": 2.923, "youngs_modulus_gpa": 109.582, "mean_coordination": 4.462, "mean_bond_length_angstrom": 1.861, "formation_energy_ev_per_atom": -3.198, "static_dielectric_constant": 8.69, "refractive_index": 1.64, "tauc_gap_ev": 5.638, "bulk_modulus_gpa": 77.452, "shear_modulus_gpa": 43.341, "electronic_dielectric_constant": 2.649, "hse06_gap_between_levels_at_gamma_ev": 5.236, "failures": [], "structure_from_the_learned_potential": {"cubic_cell_side_angstrom": 10.535, "positions_angstrom": {"Al": [[2.229, 3.129, 9.465], [1.334, 1.335, 2.156], [3.878, 0.399, 3.402], [10.264, 0.398, 7.84], [9.235, 4.516, 2.635], [6.07, 4.504, 2.136], [7.435, 7.138, 6.113], [9.745, 3.163, 6.646], [4.632, 9.194, 7.607], [0.65, 2.969, 4.106], [3.548, 7.59, 9.969], [4.479, 8.245, 5.018], [9.142, 7.033, 0.445], [9.464, 0.812, 4.483], [7.184, 3.184, 9.844], [6.852, 1.372, 4.03], [8.504, 5.061, 7.852], [1.884, 7.348, 6.308], [4.563, 3.111, 4.606], [10.314, 5.828, 5.306], [8.815, 1.511, 1.364], [7.297, 0.187, 9.342], [7.152, 9.975, 6.541], [7.16, 6.427, 3.653], [6.66, 7.494, 9.071], [9.838, 8.823, 5.445], [6.128, 10.076, 1.558], [10.342, 9.797, 0.035], [6.698, 2.465, 7.012], [9.835, 4.277, 0.07]], "Ca": [[2.161, 4.953, 1.315], [2.183, 0.588, 5.775], [4.509, 4.81, 8.688], [4.481, 2.084, 0.815]], "O": [[10.077, 6.661, 9.519], [4.991, 6.998, 9.145], [5.899, 0.216, 10.524], [8.319, 1.602, 3.073], [2.776, 1.43, 9.72], [10.248, 10.427, 6.077], [0.863, 3.842, 10.204], [6.095, 2.417, 5.296], [9.64, 2.512, 5.05], [2.933, 0.675, 1.945], [4.897, 3.577, 2.97], [8.01, 3.608, 6.945], [5.618, 9.257, 6.097], [9.242, 10.163, 9.183], [3.898, 0.316, 7.487], [8.484, 4.383, 9.484], [1.424, 0.015, 8.048], [0.456, 7.533, 5.13], [8.05, 7.597, 2.739], [5.631, 0.696, 2.889], [3.537, 1.748, 4.459], [6.253, 3.744, 0.626], [3.521, 7.969, 6.578], [3.487, 3.884, 10.448], [0.792, 7.878, 7.552], [7.558, 7.374, 10.487], [3.507, 9.661, 4.488], [0.634, 1.091, 3.785], [7.974, 1.656, 10.299], [10.209, 2.106, 7.897], [7.208, 0.867, 7.639], [9.757, 5.621, 1.315], [7.906, 10.088, 1.689], [1.416, 3.086, 2.477], [2.563, 3.829, 7.9], [6.491, 9.156, 8.42], [9.802, 8.538, 1.219], [7.573, 4.76, 3.085], [10.008, 4.971, 6.89], [8.329, 8.623, 6.357], [1.087, 8.78, 10.033], [9.511, 9.524, 3.787], [1.51, 3.088, 5.653], [7.342, 6.407, 7.73], [2.252, 6.591, 9.33], [3.509, 6.99, 1.095], [6.116, 7.08, 4.964], [3.583, 9.24, 9.235], [6.017, 3.123, 8.508], [5.188, 8.75, 2.074], [8.55, 6.301, 5.054], [3.771, 7.186, 3.746], [9.28, 3.233, 1.405], [7.739, 0.345, 5.127], [5.753, 6.227, 2.356], [4.007, 4.221, 5.837], [10.48, 0.709, 1.083], [10.442, 4.699, 3.915], [1.782, 5.63, 5.96]], "Si": [[2.861, 0.15, 8.742], [0.893, 7.46, 9.094], [4.506, 7.315, 2.337], [8.792, 8.951, 2.455], [2.468, 4.195, 6.334]]}}, "structure_relaxed_by_dft": {"cubic_cell_side_angstrom": 10.528, "positions_angstrom": {"Al": [[2.294, 3.221, 9.461], [1.359, 1.311, 2.231], [3.96, 0.393, 3.371], [10.333, 0.459, 7.853], [9.205, 4.488, 2.613], [6.033, 4.507, 2.098], [7.175, 7.268, 6.113], [9.674, 3.185, 6.679], [4.45, 8.891, 7.647], [0.635, 2.951, 4.172], [3.423, 7.71, 9.94], [4.445, 8.086, 4.968], [9.088, 6.981, 0.432], [9.452, 0.782, 4.54], [7.192, 3.18, 9.817], [6.863, 1.314, 4.076], [8.406, 5.101, 7.823], [1.752, 7.28, 6.289], [4.557, 3.107, 4.55], [10.085, 5.827, 5.276], [8.839, 1.473, 1.407], [7.389, 0.243, 9.385], [7.19, 9.912, 6.752], [7.126, 6.401, 3.634], [6.712, 7.565, 9.062], [9.811, 8.813, 5.48], [6.138, 10.093, 1.513], [10.424, 9.779, 0.073], [6.631, 2.485, 7.007], [9.839, 4.222, 0.059]], "Ca": [[2.183, 4.913, 1.44], [2.245, 0.541, 5.731], [4.555, 4.945, 8.762], [4.507, 2.109, 0.781]], "O": [[10.036, 6.707, 9.485], [4.924, 7.381, 8.898], [5.918, 0.291, 10.497], [8.348, 1.537, 3.132], [2.921, 1.545, 9.614], [10.232, 10.426, 6.101], [0.909, 3.868, 10.225], [6.078, 2.418, 5.267], [9.63, 2.488, 5.103], [2.948, 0.64, 1.951], [4.824, 3.6, 2.906], [7.943, 3.627, 6.931], [5.781, 8.791, 6.443], [9.409, 10.241, 9.22], [4.001, 0.161, 7.391], [8.497, 4.367, 9.447], [1.515, 0.128, 7.988], [0.35, 7.463, 5.111], [8.013, 7.593, 2.734], [5.679, 0.715, 2.852], [3.546, 1.729, 4.415], [6.266, 3.732, 0.608], [3.384, 7.917, 6.472], [3.519, 3.976, 10.484], [0.722, 7.974, 7.513], [7.449, 7.093, 10.506], [3.82, 9.667, 4.524], [0.652, 1.062, 3.85], [8.023, 1.684, 10.325], [10.193, 2.163, 7.929], [7.187, 0.934, 7.683], [9.74, 5.585, 1.292], [7.919, 10.083, 1.66], [1.414, 3.066, 2.545], [2.675, 3.894, 7.905], [6.999, 9.209, 8.584], [9.765, 8.5, 1.19], [7.537, 4.746, 3.04], [9.923, 5.005, 6.873], [8.341, 8.568, 6.365], [1.16, 8.721, 10.068], [9.499, 9.506, 3.797], [1.551, 3.05, 5.687], [7.205, 6.408, 7.712], [2.268, 6.641, 9.147], [3.529, 6.961, 0.978], [5.969, 7.028, 4.831], [3.527, 9.343, 9.283], [5.976, 3.178, 8.512], [5.178, 8.756, 1.974], [8.342, 6.299, 5.08], [3.652, 7.204, 3.606], [9.299, 3.194, 1.418], [7.665, 0.266, 5.212], [5.715, 6.223, 2.305], [4.017, 4.23, 5.762], [10.516, 0.671, 1.162], [10.358, 4.678, 3.936], [1.766, 5.591, 5.977]], "Si": [[2.965, 0.247, 8.661], [0.862, 7.477, 9.038], [4.491, 7.323, 2.246], [8.787, 8.933, 2.455], [2.5, 4.194, 6.328]]}}, "run_times": ["melt and quench on the learned potential PET-MAD-S 1.6 (with VASP's single points, to correct its pressure), 6 runs (98 atoms): 3,658 to 6,635 s each on 4 vCPUs (AMD EPYC, Intel Xeon).", "r²SCAN+rVV10 relaxation in VASP, 6 runs (98 atoms): 206 to 706 s each on 16 vCPUs (AMD EPYC, Intel Xeon).", "r²SCAN response to a field in VASP, 4 runs (98 atoms): 479 to 1,136 s each on 16 vCPUs (AMD EPYC, Intel Xeon).", "r²SCAN+rVV10 force constants in VASP, 4 runs (98 atoms): 457 to 697 s each on 16 vCPUs (AMD EPYC, Intel Xeon).", "r²SCAN+rVV10 elastic constants in VASP, 6 runs (98 atoms): 674 to 1,186 s each on 16 vCPUs (AMD EPYC, Intel Xeon).", "HSE06 levels in VASP, 4 runs (98 atoms): 121 to 201 s each on 16 vCPUs (AMD EPYC, Intel Xeon).", "r²SCAN optical spectrum in VASP, 4 runs (98 atoms): 342 to 525 s each on 16 vCPUs (AMD EPYC, Intel Xeon)."]}